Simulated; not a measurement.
{"material": "amorphous SiO₂/largely crystalline HfO₂ with an oxide layer of 50% Ce and 50% Dy", "family": "dipole layers between amorphous silica and largely crystalline hafnia", "design": {"dopant": "Ce", "codopant": "Dy", "share": 50}, "added_cations_1e14_per_cm2": {"Ce": 3.63, "Dy": 3.63}, "method": "Learned potentials made this structure. NEP89 quenched the two films, and PET-MAD relaxed them, and then, with every mass set to 25 u, melted the middle of the stack at 5000 K, held it at 3200 K for 4.5 ps, cooled it to 1400 K in 9 ps and then to 100 K, and relaxed it. r²SCAN in our DFT code at 500 eV (PAW, Γ point, dipole correction) then relaxed it for up to 12 steps, towards 0.12 eV/Å. Atoms tagged 0 stayed where the potentials put them, and those tagged 2 moved as one body. The undoped stacks' and crystalline oxides' values were calculated beforehand in our DFT code, with the same PAW files. A threshold shift is the vacuum step of a blank, which is the same stack with a layer of HfO₂, less this stack's. The learned potential is poor for open 4f shells, so it melted Y in place of Dy, and only the DFT relaxation tells the two apart. There Dy is trivalent, with its 4f electrons held in the core, so their levels are left out of the gap.", "check_against_measurements": "This method missed its check: for six elements, differences between mean shifts were 0.32 V off, where 0.25 was allowed and predicting no change gives 0.44. That supports a large change's direction, and not its size. The other quantities are unchecked. No measured shift was compared for Ce. Measured with Dy alone, in other stacks: about −0.25 V from a 1 nm cap, of which an unknown share reached the interface (Van Elshocht et al., Journal of Vacuum Science and Technology B 27, 209, 2009).", "limits": "There is no silicon channel, gate metal or fixed charge, and the layer was put at the interface by hand. The potentials have no explicit long-range electrostatics. PET-MAD's energies favour large dipoles more than r²SCAN's do, so it probably exaggerates differences between layers. The slab's free faces can set its gap. The melt's height is fixed by an assumed volume for each oxide, which the added thickness mostly repeats.", "note": "This is one small glass. Its step scatters from glass to glass by 0.6 to 1.2 V, depending on the layer, so only the mean of many is a prediction. A state's shares are as our DFT code divides it among the atoms, and another division would give other shares.", "caution": "Some of these results are doubtful; see the notes after them.", "zero_of_the_shifts": "The blank only adds HfO₂ to HfO₂, which should shift nothing, yet its vacuum step lies 0.26 ± 0.05 V from that of the stack with no layer, for an unknown cause. So the zero of these shifts is unsure by about that much, and those from the blank were mostly more negative than the measured ones.", "threshold_shift_of_all_cells_V": {"mean": -0.493, "standard_error": 0.064, "cells": 121, "mean_from_the_stack_with_no_layer": -0.224}, "r2SCAN": {"vacuum_step_hafnia_less_silica_eV": -0.391, "slab_gap_eV": 1.479, "highest_filled_state_shares": {"O": 0.96, "Si": 0.0, "Hf": 0.04, "Ce": 0.0, "Dy": 0.0}, "lowest_empty_state_shares": {"O": 0.05, "Si": 0.0, "Hf": 0.0, "Ce": 0.94, "Dy": 0.0}, "threshold_shift_V": -1.463, "largest_force_left_eV_per_angstrom": 0.118, "dopants": {"Ce": {"effective_coordination_number": 4.02, "oxygen_bond_angstrom": 2.173, "share_of_its_oxygens_on_Si": 0.11, "share_of_its_oxygens_on_Hf": 0.83}, "Dy": {"effective_coordination_number": 5.89, "oxygen_bond_angstrom": 2.288, "share_of_its_oxygens_on_Si": 0.14, "share_of_its_oxygens_on_Hf": 0.86}}, "Si_O_Si_bridges": 44, "oxygens_on_one_Si": 8, "O_O_bonds": 0}, "structure_from_the_learned_potentials": {"cell_angstrom": [10.5, 10.5, 29.0], "elements": "O O O O O O O O O O Si O O Si O Si O Si Si Si O O Si O Si Si O O O O O O O O O Si Si Si Si O O O O Si Si Si Si O O O O O O Si O Si Si Si O Si Si O O O Si O O O O O O O Hf O O Hf O O O Hf Hf O Hf O Hf Hf Hf Hf O Hf O O Hf O O O Hf Hf Hf O O O O O O O O O O O O Hf Hf O Hf Hf O O O Hf O O Hf O O O O O Hf O O O O O O Hf O O Hf O O O O Hf O Ce O Ce O Dy Ce O O O O O Dy O O Dy O Dy O Ce O O", "tags": "0000001010011001100101110011100000010111111100110101001010111010101111111112112222111122112121221122222111122212112212111111212121221221221122221111111111111111111111", "positions_angstrom": [[5.554, 1.892, 6.106], [6.562, 4.452, 5.598], [10.26, 9.547, 7.544], [0.335, 1.472, 8.663], [4.855, 10.169, 7.471], [3.696, 0.195, 5.13], [9.526, 4.25, 11.382], [0.95, 10.071, 5.217], [2.925, 10.257, 11.742], [6.982, 8.707, 7.572], [5.445, 3.518, 6.401], [3.023, 8.2, 13.389], [7.937, 9.492, 16.449], [2.313, 3.588, 6.034], [0.058, 5.784, 7.809], [3.545, 7.069, 9.415], [0.062, 6.105, 12.907], [0.138, 5.9, 6.195], [1.889, 1.726, 8.266], [3.613, 8.849, 12.059], [4.656, 7.613, 8.376], [2.025, 7.073, 8.823], [0.821, 5.232, 14.051], [7.927, 3.602, 9.414], [2.177, 0.62, 5.59], [10.296, 10.442, 8.872], [2.831, 5.77, 12.303], [3.44, 2.143, 13.811], [8.371, 1.822, 11.403], [8.821, 9.131, 5.513], [3.919, 3.954, 5.943], [5.776, 3.847, 7.991], [0.394, 7.495, 5.845], [2.238, 0.575, 7.199], [6.264, 9.827, 5.331], [5.989, 10.101, 11.333], [7.304, 8.705, 5.958], [2.411, 2.774, 12.748], [0.798, 6.07, 9.222], [8.117, 6.395, 11.951], [8.871, 10.444, 9.607], [6.497, 5.692, 10.027], [3.496, 8.0, 10.712], [2.86, 4.904, 10.965], [7.601, 5.665, 6.041], [6.919, 4.729, 8.795], [8.732, 0.241, 11.2], [5.194, 9.099, 12.342], [7.612, 5.646, 7.663], [3.886, 5.548, 9.873], [9.173, 5.46, 5.594], [10.007, 10.454, 12.062], [2.057, 3.175, 7.582], [10.387, 9.056, 6.001], [0.959, 10.022, 9.991], [5.102, 0.3, 5.987], [6.717, 5.591, 11.646], [5.566, 8.991, 8.337], [1.462, 4.844, 10.089], [1.905, 0.576, 10.827], [8.246, 3.349, 10.976], [7.103, 7.134, 5.504], [7.542, 9.788, 11.748], [1.957, 2.213, 5.168], [9.625, 5.866, 11.618], [1.336, 4.87, 5.684], [5.78, 9.586, 9.813], [5.557, 6.082, 12.587], [3.236, 3.416, 11.503], [10.177, 6.625, 10.284], [2.654, 1.476, 9.677], [5.63, 1.12, 11.642], [4.044, 6.35, 13.882], [4.988, 1.891, 20.213], [3.328, 8.372, 19.106], [1.225, 7.222, 22.337], [1.389, 3.791, 13.505], [8.881, 7.043, 18.026], [8.224, 5.856, 23.813], [9.975, 4.556, 23.442], [4.727, 1.972, 22.34], [4.727, 5.853, 23.809], [9.733, 5.934, 19.646], [8.221, 7.188, 20.317], [5.519, 4.036, 16.404], [9.33, 9.048, 17.821], [6.473, 9.805, 23.439], [6.478, 4.56, 23.44], [1.115, 1.924, 20.133], [6.73, 2.977, 19.184], [6.473, 8.333, 22.047], [2.324, 4.525, 19.167], [1.224, 1.971, 22.341], [3.224, 8.96, 16.408], [1.224, 8.662, 23.862], [8.223, 0.603, 23.817], [0.007, 0.662, 13.872], [9.926, 0.884, 19.671], [9.973, 9.807, 23.44], [2.976, 3.082, 22.056], [9.975, 3.083, 22.054], [8.222, 8.662, 23.859], [4.728, 3.413, 23.867], [9.95, 9.344, 14.44], [9.366, 1.834, 14.782], [0.64, 8.484, 17.009], [6.208, 5.908, 17.314], [4.721, 0.603, 23.812], [9.975, 8.332, 22.05], [2.975, 8.334, 22.05], [4.861, 6.594, 20.215], [8.224, 7.221, 22.335], [2.955, 6.388, 19.642], [0.44, 9.677, 19.277], [4.724, 7.221, 22.335], [2.976, 4.556, 23.442], [2.977, 0.722, 17.846], [1.226, 5.852, 23.81], [5.242, 7.566, 15.108], [6.643, 6.472, 19.306], [1.032, 6.876, 20.11], [7.787, 4.764, 19.497], [2.089, 9.443, 18.141], [9.574, 0.76, 17.702], [8.226, 3.414, 23.867], [6.849, 0.499, 14.365], [9.972, 5.804, 21.855], [3.306, 6.304, 17.578], [8.225, 1.97, 22.342], [4.972, 3.68, 18.37], [1.224, 3.41, 23.87], [2.967, 0.555, 21.856], [8.205, 6.939, 15.065], [2.975, 5.806, 21.856], [9.97, 0.554, 21.857], [3.138, 1.443, 15.886], [4.724, 8.661, 23.863], [6.472, 0.555, 21.856], [4.684, 7.664, 17.016], [6.579, 1.098, 18.232], [1.222, 0.602, 23.814], [6.476, 5.805, 21.852], [6.478, 3.084, 22.053], [2.973, 9.808, 23.44], [1.717, 0.325, 14.902], [3.082, 2.573, 19.232], [2.423, 2.998, 16.756], [5.918, 2.188, 13.573], [6.991, 3.959, 11.868], [7.883, 1.322, 16.303], [7.588, 8.653, 14.466], [6.778, 3.675, 14.816], [8.36, 9.773, 19.536], [4.215, 4.882, 15.172], [5.042, 2.039, 15.901], [1.392, 1.646, 12.051], [1.649, 4.955, 16.91], [7.435, 3.37, 17.282], [1.93, 6.214, 14.799], [1.457, 8.534, 14.987], [6.028, 8.32, 18.421], [8.592, 5.292, 16.563], [10.402, 4.888, 15.335], [6.337, 10.201, 19.689], [10.285, 4.876, 18.074], [8.208, 1.933, 20.221]]}, "structure_after_r2SCAN": {"cell_angstrom": [10.5, 10.5, 29.0], "elements": "O O O O O O O O O O Si O O Si O Si O Si Si Si O O Si O Si Si O O O O O O O O O Si Si Si Si O O O O Si Si Si Si O O O O O O Si O Si Si Si O Si Si O O O Si O O O O O O O Hf O O Hf O O O Hf Hf O Hf O Hf Hf Hf Hf O Hf O O Hf O O O Hf Hf Hf O O O O O O O O O O O O Hf Hf O Hf Hf O O O Hf O O Hf O O O O O Hf O O O O O O Hf O O Hf O O O O Hf O Ce O Ce O Dy Ce O O O O O Dy O O Dy O Dy O Ce O O", "tags": "0000001010011001100101110011100000010111111100110101001010111010101111111112112222111122112121221122222111122212112212111111212121221221221122221111111111111111111111", "positions_angstrom": [[5.554, 1.892, 6.106], [6.562, 4.452, 5.598], [10.26, 9.547, 7.544], [0.335, 1.472, 8.663], [4.855, 10.169, 7.471], [3.696, 0.195, 5.13], [9.512, 4.234, 11.414], [0.95, 10.071, 5.217], [2.908, 10.142, 11.694], [6.982, 8.707, 7.572], [5.445, 3.518, 6.401], [2.979, 8.06, 13.36], [7.67, 9.207, 16.367], [2.313, 3.588, 6.034], [0.058, 5.784, 7.809], [3.571, 7.004, 9.408], [0.063, 6.092, 12.912], [0.138, 5.9, 6.195], [1.889, 1.726, 8.266], [3.602, 8.75, 12.068], [4.656, 7.613, 8.376], [2.041, 7.035, 8.84], [0.754, 5.076, 13.991], [7.926, 3.61, 9.428], [2.177, 0.62, 5.59], [10.296, 10.442, 8.872], [2.806, 5.669, 12.23], [3.312, 1.954, 13.76], [8.334, 1.81, 11.397], [8.821, 9.131, 5.513], [3.919, 3.954, 5.943], [5.776, 3.847, 7.991], [0.394, 7.495, 5.845], [2.238, 0.575, 7.199], [6.264, 9.827, 5.331], [5.94, 10.081, 11.339], [7.304, 8.705, 5.958], [2.355, 2.651, 12.671], [0.812, 6.031, 9.217], [8.116, 6.399, 11.936], [8.855, 10.468, 9.576], [6.487, 5.697, 10.02], [3.573, 7.882, 10.734], [2.853, 4.8, 10.898], [7.601, 5.665, 6.041], [6.919, 4.729, 8.795], [8.688, 0.229, 11.169], [5.171, 9.078, 12.376], [7.612, 5.646, 7.663], [3.884, 5.456, 9.814], [9.173, 5.46, 5.594], [9.956, 10.396, 12.021], [2.057, 3.175, 7.582], [10.387, 9.056, 6.001], [0.946, 9.96, 9.955], [5.102, 0.3, 5.987], [6.71, 5.594, 11.636], [5.566, 8.991, 8.337], [1.453, 4.758, 10.029], [1.913, 0.492, 10.78], [8.226, 3.344, 10.994], [7.103, 7.134, 5.504], [7.497, 9.779, 11.706], [1.957, 2.213, 5.168], [9.622, 5.852, 11.616], [1.336, 4.87, 5.684], [5.737, 9.569, 9.82], [5.565, 6.124, 12.578], [3.236, 3.322, 11.472], [10.205, 6.589, 10.291], [2.677, 1.4, 9.646], [5.568, 1.103, 11.627], [3.984, 6.16, 13.841], [4.748, 1.479, 20.129], [3.068, 7.967, 18.928], [0.99, 6.798, 22.248], [1.314, 3.673, 13.387], [8.641, 6.664, 17.912], [7.989, 5.432, 23.724], [9.74, 4.133, 23.352], [4.492, 1.549, 22.251], [4.492, 5.43, 23.72], [9.49, 5.54, 19.544], [8.012, 6.819, 20.22], [5.322, 3.773, 16.42], [9.089, 8.655, 17.69], [6.238, 9.382, 23.35], [6.242, 4.136, 23.351], [0.899, 1.502, 20.032], [6.507, 2.62, 19.163], [6.238, 7.909, 21.958], [2.064, 4.136, 19.078], [0.989, 1.547, 22.252], [2.97, 8.546, 16.309], [0.988, 8.238, 23.773], [7.988, 0.18, 23.727], [-0.148, 0.454, 13.895], [9.706, 0.449, 19.586], [9.738, 9.384, 23.351], [2.741, 2.659, 21.966], [9.74, 2.659, 21.964], [7.987, 8.239, 23.77], [4.493, 2.989, 23.777], [9.728, 9.16, 14.388], [9.252, 1.647, 14.831], [0.401, 8.154, 16.845], [5.995, 5.588, 17.265], [4.486, 0.18, 23.722], [9.74, 7.909, 21.961], [2.74, 7.91, 21.96], [4.62, 6.236, 20.125], [7.989, 6.797, 22.245], [2.718, 5.992, 19.559], [0.205, 9.254, 19.145], [4.489, 6.798, 22.246], [2.741, 4.133, 23.353], [2.78, 0.374, 17.721], [0.99, 5.428, 23.721], [5.104, 7.34, 15.132], [6.427, 6.098, 19.263], [0.797, 6.465, 20.008], [7.562, 4.388, 19.48], [1.848, 9.093, 17.988], [9.374, 0.401, 17.616], [7.991, 2.99, 23.777], [6.725, 0.366, 14.276], [9.737, 5.38, 21.765], [3.156, 5.852, 17.494], [7.99, 1.547, 22.252], [4.746, 3.363, 18.376], [0.989, 2.987, 23.78], [2.732, 0.131, 21.766], [8.041, 6.706, 14.988], [2.74, 5.382, 21.766], [9.735, 0.131, 21.767], [3.02, 1.164, 15.783], [4.489, 8.238, 23.774], [6.237, 0.132, 21.766], [4.45, 7.325, 17.018], [6.338, 0.757, 18.147], [0.987, 0.179, 23.725], [6.241, 5.381, 21.763], [6.242, 2.66, 21.963], [2.738, 9.385, 23.351], [1.587, 0.042, 14.838], [2.854, 2.184, 19.15], [2.307, 2.711, 16.649], [5.819, 2.116, 13.576], [6.973, 3.968, 11.88], [7.697, 1.049, 16.263], [7.354, 8.414, 14.389], [6.761, 3.518, 14.902], [8.155, 9.379, 19.414], [4.226, 4.536, 14.919], [4.925, 1.782, 15.826], [1.356, 1.555, 11.945], [1.406, 4.621, 16.856], [7.198, 3.044, 17.294], [1.892, 5.971, 14.785], [1.257, 8.242, 14.837], [5.8, 7.973, 18.406], [8.37, 4.951, 16.371], [10.271, 4.704, 15.212], [6.127, 9.86, 19.601], [10.015, 4.505, 17.941], [7.967, 1.501, 20.13]]}, "notes_on_the_results": {"known_limit": "Where our DFT code holds a lanthanide's 4f shell in the core, it uses pslibrary's PAW files with an added f projector. That projector was set by agreement with VASP, so a repeat in VASP isn't wholly independent. "}, "run_times": ["melt and quench of 2 cells with the learned potential PET-MAD, 64 runs (166 atoms): 2,069 to 6,482 s each on 4 vCPUs (AMD EPYC, Intel Xeon).", "r²SCAN relaxation in our DFT code, 128 runs (166 atoms): 449 to 12,205 s each on 16 vCPUs (AMD EPYC, Intel Xeon).", "HSE06 single point in our DFT code, 3 runs (166 atoms): 586 to 864 s each on 16 vCPUs (AMD EPYC, Intel Xeon)."]}